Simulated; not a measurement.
{"material": "amorphous SiO₂/largely crystalline HfO₂ with an oxide layer of 75% Ag and 25% Mg", "family": "dipole layers between amorphous silica and largely crystalline hafnia", "design": {"dopant": "Mg", "codopant": "Ag", "share": 75}, "added_cations_1e14_per_cm2": {"Ag": 5.44, "Mg": 1.81}, "method": "Learned potentials made this structure. NEP89 quenched the two films, and PET-MAD relaxed them, and then, with every mass set to 25 u, melted the middle of the stack at 5000 K, held it at 3200 K for 4.5 ps, cooled it to 1400 K in 9 ps and then to 100 K, and relaxed it. r²SCAN at 500 eV (PAW, Γ point, dipole correction) then relaxed it for up to 12 steps, towards 0.12 eV/Å. Atoms tagged 0 stayed where the potentials put them, and those tagged 2 moved as one body. The undoped stacks' and crystalline oxides' values were calculated beforehand in the DFT code, with the same PAW files. A threshold shift is the vacuum step of a blank, which is the same stack with a layer of HfO₂, less this stack's.", "check_against_measurements": "This method missed its check: for six elements, differences between mean shifts were 0.32 V off, where 0.25 was allowed and predicting no change gives 0.44. That supports a large change's direction, and not its size. The other quantities are unchecked. No measured shift was compared for Ag.", "limits": "There is no silicon channel, gate metal or fixed charge, and the layer was put at the interface by hand. The potentials have no explicit long-range electrostatics. PET-MAD's energies favour large dipoles more than r²SCAN's do, so it probably exaggerates differences between layers. The slab's free faces can set its gap. The melt's height is fixed by an assumed volume for each oxide, which the added thickness mostly repeats.", "note": "This is one small glass. Its step scatters from glass to glass by 0.6 to 1.2 V, depending on the layer, so only the mean of many is a prediction. A state's shares are as the DFT code divides it among the atoms, and another division would give other shares.", "zero_of_the_shifts": "The blank only adds HfO₂ to HfO₂, which should shift nothing, yet its vacuum step lies 0.26 ± 0.05 V from that of the stack with no layer, for an unknown cause. So the zero of these shifts is unsure by about that much, and those from the blank were mostly more negative than the measured ones.", "threshold_shift_of_all_cells_V": {"mean": -0.831, "standard_error": 0.078, "cells": 123, "mean_from_the_stack_with_no_layer": -0.569}, "r2SCAN": {"vacuum_step_hafnia_less_silica_eV": -0.101, "slab_gap_eV": 2.43, "highest_filled_state_shares": {"O": 0.57, "Si": 0.0, "Hf": 0.04, "Ag": 0.39, "Mg": 0.0}, "lowest_empty_state_shares": {"O": 0.48, "Si": 0.08, "Hf": 0.02, "Ag": 0.4, "Mg": 0.02}, "threshold_shift_V": -1.754, "largest_force_left_eV_per_angstrom": 0.086, "dopants": {"Ag": {"effective_coordination_number": 3.72, "oxygen_bond_angstrom": 2.41, "share_of_its_oxygens_on_Si": 0.74, "share_of_its_oxygens_on_Hf": 0.57}, "Mg": {"effective_coordination_number": 4.59, "oxygen_bond_angstrom": 2.053, "share_of_its_oxygens_on_Si": 0.4, "share_of_its_oxygens_on_Hf": 0.7}}, "Si_O_Si_bridges": 41, "oxygens_on_one_Si": 14, "O_O_bonds": 0}, "structure_from_the_learned_potentials": {"cell_angstrom": [10.5, 10.5, 28.0], "elements": "O O O O O O O O O O Si O O Si O Si O Si Si Si O O Si O Si Si O O O O O O O O O Si Si Si Si O O O O Si Si Si Si O O O O O O Si O Si Si Si O Si Si O O O Si O O O O O O O Hf O O Hf O O O Hf Hf O Hf O Hf Hf Hf Hf O Hf O O Hf O O O Hf Hf Hf O O O O O O O O O O O O Hf Hf O Hf Hf O O O Hf O O Hf O O O O O Hf O O O O O O Hf O O Hf O O O O Hf O Ag Ag Ag O O O Mg Ag O Ag Mg Ag", "tags": "0000001010011001100101110011100000010111111100110101001010111010101111111112112222111122112121221122222111122212112212111111212121221221221122221111111111111", "positions_angstrom": [[5.554, 1.892, 6.016], [6.562, 4.452, 5.508], [10.26, 9.547, 7.453], [0.335, 1.472, 8.572], [4.855, 10.169, 7.38], [3.696, 0.195, 5.04], [6.652, 1.667, 17.288], [0.95, 10.071, 5.127], [1.149, 9.198, 13.21], [6.982, 8.707, 7.481], [5.445, 3.518, 6.31], [3.084, 5.628, 11.984], [4.423, 0.754, 11.302], [2.313, 3.588, 5.944], [0.058, 5.784, 7.719], [3.506, 7.068, 9.298], [0.674, 5.74, 14.783], [0.138, 5.9, 6.104], [1.889, 1.726, 8.176], [6.605, 8.023, 12.711], [4.656, 7.613, 8.286], [1.934, 7.094, 8.863], [3.853, 7.099, 12.121], [7.877, 3.224, 9.116], [2.177, 0.62, 5.5], [10.296, 10.442, 8.782], [6.083, 6.777, 16.795], [7.034, 0.982, 14.935], [9.552, 2.003, 10.806], [8.821, 9.131, 5.423], [3.919, 3.954, 5.852], [5.776, 3.847, 7.9], [0.394, 7.495, 5.755], [2.238, 0.575, 7.108], [6.264, 9.827, 5.24], [5.877, 0.058, 11.021], [7.304, 8.705, 5.868], [3.166, 1.678, 10.893], [0.678, 6.045, 9.205], [8.552, 9.917, 18.708], [8.672, 0.428, 8.958], [6.927, 5.489, 10.077], [3.551, 7.875, 10.714], [2.995, 4.712, 10.62], [7.601, 5.665, 5.95], [6.919, 4.729, 8.704], [8.23, 1.803, 9.807], [6.288, 9.563, 12.224], [7.612, 5.646, 7.573], [3.904, 5.496, 9.532], [9.173, 5.46, 5.504], [1.702, 1.417, 11.573], [2.057, 3.175, 7.491], [10.387, 9.056, 5.911], [0.258, 10.098, 10.308], [5.102, 0.3, 5.896], [7.105, 7.528, 15.744], [5.566, 8.991, 8.246], [1.463, 4.773, 10.012], [0.162, 0.92, 11.355], [7.836, 1.784, 16.103], [7.103, 7.134, 5.413], [4.162, 0.23, 14.216], [1.957, 2.213, 5.078], [0.226, 10.288, 13.995], [1.336, 4.87, 5.594], [5.864, 9.566, 9.715], [8.014, 7.503, 12.136], [3.494, 3.257, 11.072], [9.988, 6.456, 10.202], [2.957, 1.46, 9.319], [6.973, 1.255, 10.766], [2.734, 9.395, 14.564], [8.223, 6.428, 15.332], [2.69, 3.373, 17.974], [1.267, 7.256, 21.428], [9.023, 4.634, 13.003], [2.935, 9.727, 18.618], [8.267, 5.891, 22.904], [10.018, 4.591, 22.532], [4.77, 2.007, 21.431], [4.77, 5.888, 22.9], [9.304, 4.856, 15.054], [3.845, 1.166, 16.775], [3.119, 1.223, 18.629], [9.595, 9.232, 16.861], [6.516, 9.84, 22.53], [6.52, 4.595, 22.531], [1.242, 5.98, 18.879], [3.962, 8.37, 17.799], [6.516, 8.368, 21.138], [4.749, 7.2, 19.302], [1.266, 2.006, 21.432], [1.665, 8.306, 16.014], [1.266, 8.696, 22.953], [8.265, 0.638, 22.907], [5.272, 0.213, 15.818], [9.646, 5.738, 18.712], [10.015, 9.842, 22.531], [3.018, 3.117, 21.146], [10.018, 3.118, 21.144], [8.264, 8.697, 22.95], [4.771, 3.448, 22.957], [1.223, 1.826, 19.357], [5.546, 9.669, 17.905], [5.464, 6.964, 12.191], [1.354, 0.56, 14.862], [4.764, 0.638, 22.903], [10.018, 8.367, 21.141], [3.017, 8.369, 21.141], [0.507, 10.207, 17.821], [8.267, 7.256, 21.425], [3.159, 5.025, 18.807], [9.188, 1.169, 16.766], [4.766, 7.256, 21.426], [3.018, 4.591, 22.533], [8.198, 7.073, 19.336], [1.268, 5.887, 22.901], [7.635, 8.839, 16.458], [6.473, 6.13, 18.719], [4.284, 8.872, 15.89], [5.154, 4.587, 18.795], [1.192, 6.483, 16.592], [8.171, 3.267, 15.55], [8.268, 3.448, 22.957], [10.226, 4.83, 16.965], [10.015, 5.839, 20.945], [4.957, 1.746, 19.353], [8.268, 2.005, 21.432], [10.02, 7.35, 17.438], [1.267, 3.445, 22.96], [3.01, 0.59, 20.946], [3.189, 6.301, 17.197], [3.017, 5.84, 20.946], [10.013, 0.589, 20.947], [9.967, 1.006, 18.774], [4.767, 8.696, 22.954], [6.514, 0.59, 20.946], [6.794, 0.282, 18.902], [6.426, 7.988, 14.328], [1.264, 0.637, 22.905], [6.519, 5.84, 20.943], [6.52, 3.118, 21.143], [3.016, 9.843, 22.531], [3.348, 7.749, 13.474], [0.695, 5.15, 12.475], [8.099, 2.35, 13.115], [10.015, 7.538, 13.338], [9.999, 0.66, 12.812], [9.629, 9.524, 14.87], [7.875, 4.665, 18.506], [6.531, 3.169, 18.781], [1.66, 2.253, 16.262], [8.128, 1.938, 19.37], [8.375, 8.103, 9.715], [8.397, 5.691, 11.376], [4.266, 6.444, 15.141]]}, "structure_after_r2SCAN": {"cell_angstrom": [10.5, 10.5, 28.0], "elements": "O O O O O O O O O O Si O O Si O Si O Si Si Si O O Si O Si Si O O O O O O O O O Si Si Si Si O O O O Si Si Si Si O O O O O O Si O Si Si Si O Si Si O O O Si O O O O O O O Hf O O Hf O O O Hf Hf O Hf O Hf Hf Hf Hf O Hf O O Hf O O O Hf Hf Hf O O O O O O O O O O O O Hf Hf O Hf Hf O O O Hf O O Hf O O O O O Hf O O O O O O Hf O O Hf O O O O Hf O Ag Ag Ag O O O Mg Ag O Ag Mg Ag", "tags": "0000001010011001100101110011100000010111111100110101001010111010101111111112112222111122112121221122222111122212112212111111212121221221221122221111111111111", "positions_angstrom": [[5.554, 1.892, 6.016], [6.562, 4.452, 5.508], [10.26, 9.547, 7.453], [0.335, 1.472, 8.572], [4.855, 10.169, 7.38], [3.696, 0.195, 5.04], [6.556, 2.026, 17.238], [0.95, 10.071, 5.127], [1.188, 9.27, 13.337], [6.982, 8.707, 7.481], [5.445, 3.518, 6.31], [3.05, 5.725, 11.998], [4.416, 0.793, 11.273], [2.313, 3.588, 5.944], [0.058, 5.784, 7.719], [3.479, 7.098, 9.284], [0.64, 6.179, 14.864], [0.138, 5.9, 6.104], [1.889, 1.726, 8.176], [6.554, 8.056, 12.586], [4.656, 7.613, 8.286], [1.928, 7.092, 8.789], [3.817, 7.216, 12.073], [7.89, 3.244, 9.083], [2.177, 0.62, 5.5], [10.296, 10.442, 8.782], [6.102, 7.076, 16.778], [7.064, 1.464, 14.87], [9.531, 2.011, 10.796], [8.821, 9.131, 5.423], [3.919, 3.954, 5.852], [5.776, 3.847, 7.9], [0.394, 7.495, 5.755], [2.238, 0.575, 7.108], [6.264, 9.827, 5.24], [5.869, 0.106, 10.986], [7.304, 8.705, 5.868], [3.164, 1.73, 10.888], [0.688, 6.056, 9.198], [8.334, 10.316, 18.656], [8.678, 0.452, 8.92], [6.974, 5.512, 10.064], [3.427, 7.955, 10.667], [2.974, 4.765, 10.652], [7.601, 5.665, 5.95], [6.919, 4.729, 8.704], [8.228, 1.815, 9.776], [6.291, 9.628, 12.193], [7.612, 5.646, 7.573], [3.906, 5.544, 9.577], [9.173, 5.46, 5.504], [1.695, 1.449, 11.536], [2.057, 3.175, 7.491], [10.387, 9.056, 5.911], [0.236, 10.11, 10.316], [5.102, 0.3, 5.896], [6.976, 7.874, 15.655], [5.566, 8.991, 8.246], [1.469, 4.801, 9.999], [0.154, 0.944, 11.356], [7.771, 2.259, 16.102], [7.103, 7.134, 5.413], [4.281, 0.465, 14.183], [1.957, 2.213, 5.078], [0.311, 10.432, 14.068], [1.336, 4.87, 5.594], [5.842, 9.574, 9.705], [7.973, 7.553, 12.022], [3.47, 3.312, 11.106], [10.001, 6.489, 10.181], [2.975, 1.515, 9.307], [6.944, 1.291, 10.683], [2.899, 9.604, 14.562], [8.298, 6.96, 15.384], [2.674, 3.65, 17.94], [1.161, 7.657, 21.409], [9.12, 4.856, 13.08], [2.803, 10.064, 18.599], [8.161, 6.292, 22.885], [9.911, 4.992, 22.514], [4.663, 2.408, 21.412], [4.663, 6.289, 22.881], [9.261, 5.299, 15.13], [3.853, 1.356, 16.756], [3.044, 1.541, 18.59], [9.291, 9.567, 16.942], [6.409, 10.241, 22.511], [6.414, 4.996, 22.512], [1.181, 6.347, 18.859], [3.796, 8.717, 17.706], [6.409, 8.768, 21.119], [4.615, 7.578, 19.259], [1.16, 2.406, 21.414], [2.038, 8.61, 16.223], [1.16, 9.097, 22.934], [8.159, 1.039, 22.889], [5.388, 0.476, 15.811], [9.548, 6.151, 18.724], [9.909, 10.243, 22.512], [2.912, 3.518, 21.128], [9.911, 3.518, 21.126], [8.158, 9.098, 22.931], [4.664, 3.848, 22.939], [1.119, 2.162, 19.317], [5.43, 9.988, 17.963], [5.42, 7.05, 11.976], [1.491, 0.758, 14.796], [4.657, 1.039, 22.884], [9.911, 8.768, 21.122], [2.911, 8.769, 21.122], [0.288, 10.497, 17.784], [8.16, 7.656, 21.407], [3.085, 5.305, 18.826], [9.108, 1.624, 16.756], [4.66, 7.657, 21.408], [2.912, 4.992, 22.514], [8.091, 7.5, 19.3], [1.162, 6.288, 22.882], [7.302, 9.372, 16.151], [6.361, 6.529, 18.731], [4.477, 9.108, 15.828], [5.079, 4.956, 18.828], [1.174, 6.856, 16.671], [8.04, 3.791, 15.663], [8.162, 3.849, 22.939], [10.156, 5.233, 16.998], [9.908, 6.24, 20.927], [4.867, 2.126, 19.328], [8.161, 2.406, 21.414], [9.985, 7.773, 17.457], [1.16, 3.846, 22.942], [2.903, 0.99, 20.928], [3.154, 6.477, 17.188], [2.911, 6.241, 20.928], [9.906, 0.99, 20.929], [9.855, 1.372, 18.747], [4.66, 9.097, 22.935], [6.408, 0.991, 20.928], [6.588, 0.705, 18.901], [6.301, 7.918, 14.177], [1.158, 1.038, 22.886], [6.412, 6.24, 20.924], [6.414, 3.519, 21.125], [2.909, 10.244, 22.512], [3.425, 7.928, 13.426], [0.817, 5.456, 12.697], [8.268, 2.619, 13.192], [9.928, 7.903, 13.061], [10.048, 0.716, 12.835], [9.71, 9.776, 15.004], [7.802, 5.074, 18.544], [6.482, 3.576, 18.774], [1.832, 2.528, 16.088], [8.027, 2.329, 19.353], [8.267, 7.867, 9.48], [8.459, 5.725, 11.386], [4.208, 6.561, 15.168]]}, "run_times": ["melt and quench of 2 cells with the learned potential PET-MAD, 64 runs (157 atoms): 2,581 to 6,597 s each on 4 vCPUs (AMD EPYC, Intel Xeon).", "r²SCAN relaxation, 125 runs (157 atoms): 120 to 1,118 s each on 16 vCPUs (AMD EPYC, Intel Xeon).", "HSE06 single point, 4 runs (157 atoms): 373 to 488 s each on 16 vCPUs (AMD EPYC)."]}